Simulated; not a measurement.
{"material": "amorphous In₆₈Sn₃₂ oxide", "family": "amorphous oxide semiconductors", "design": {"base": "In", "second": "Sn", "second_percent": 32, "third": null, "third_percent": 0, "fourth": null, "fourth_percent": 0}, "nominal_atomic_percent": {"In": 25.56, "O": 62.41, "Sn": 12.03}, "method": "One cell of this glass, which learned potentials quenched from the melt and DFT then relaxed. One cell's values scatter about the glass's. Springs kept the hot anions from pairing. So fast a quench leaves more disorder than a real glass has, and the composition may really crystallise or unmix. VASP then calculated the cells in r²SCAN+rVV10 at one k-point, without spin. A cell counts as relaxed if no force is over 0.15 eV/Å. A learned potential proposes how the ions follow a strain or a field, and directions in which it slides are pinned. That can leave one cell's modulus a fifth too high. The moduli are Voigt's averages, an upper bound. Neighbours are counted within 1.32 times the cation's usual distance to its three nearest anions, and their means are over the cations. The mean bond length averages each kind of bond's median. The formation energy is from the elements' crystals and molecules, whose runs had their own cutoff and k-meshes, with no correction. The electrons' responses are plain r²SCAN's. The spectrum is of independent electrons on a finer mesh, with the empty bands raised by HSE06's shift. Tauc's line is fitted where α is 30,000 to 200,000 per cm, and no gap is given where it ends well below the cells' lowest transitions. The index is at 633 nm, from ε∞ in a finite field, with that spectrum's dispersion.", "check_against_measurements": {"summary": "Against measurements on dense films and bulk glasses of oxides and oxynitrides, this method's mean error, and its root-mean-square error in a change, were: density 1% low and 5% (45 cases); Young's modulus 18% low and 21% (29 cases); index 1% high and 3% (34 cases); dielectric constant κ 3% low and 37% (76 cases); Tauc gap 13% low and 23% (31 cases, and 1 with no value). Over amorphous materials of all sorts, they were 1% high and 2% for 50 bond lengths, and 1% high and 13% for 53 coordination numbers. No formation energy or thermal conductivity was compared.", "properties": {"density": {"bar": "met", "least_change_taken_as_resolved": "12%"}, "Young's modulus": {"bar": "missed, with an error in a change of 21% (23% among films), against a bar of 11% and 64% for predicting no change", "least_change_taken_as_resolved": "26%"}, "refractive index": {"bar": "missed, with an error in a change of 4.1% among films, against a bar of 3.5% and 19% for predicting no change", "least_change_taken_as_resolved": "7%"}, "dielectric constant κ": {"bar": "missed, with an error in a change of 37% (45% among films), against a bar of 15% and 90% for predicting no change", "least_change_taken_as_resolved": "57%"}, "mean bond length": {"bar": "missed, with an error in a change of 2.7% among films, against a bar of 2% and 22% for predicting no change", "least_change_taken_as_resolved": "4%"}, "mean coordination number": {"bar": "missed, with an error in a change of 13% (15% among films), against a bar of 10% and 69% for predicting no change", "least_change_taken_as_resolved": "17%"}}}, "atoms_in_the_cell": {"In": 24, "O": 60, "Sn": 12}, "density_g_per_cm3": 6.915, "youngs_modulus_gpa": 128.067, "mean_coordination": 5.833, "mean_bond_length_angstrom": 2.132, "formation_energy_ev_per_atom": -1.781, "static_dielectric_constant": 16.456, "bulk_modulus_gpa": 129.039, "shear_modulus_gpa": 47.98, "hse06_gap_between_levels_at_gamma_ev": 2.013, "failures": [], "structure_from_the_learned_potential": {"cubic_cell_side_angstrom": 10.744, "positions_angstrom": {"In": [[6.376, 3.292, 9.372], [9.146, 9.3, 5.058], [4.075, 2.95, 6.926], [7.343, 8.948, 0.406], [5.328, 6.715, 2.064], [10.119, 6.674, 10.15], [2.494, 5.007, 8.883], [9.694, 0.934, 8.221], [5.58, 6.236, 8.918], [6.795, 6.63, 5.362], [6.193, 9.559, 3.348], [8.729, 1.478, 4.068], [3.494, 9.921, 1.328], [3.276, 5.582, 4.233], [3.809, 1.07, 4.019], [4.992, 0.037, 8.914], [8.391, 4.013, 6.971], [1.402, 8.882, 3.96], [0.07, 6.898, 6.545], [9.192, 7.214, 2.651], [0.557, 1.135, 2.371], [4.205, 3.753, 1.143], [10.61, 9.882, 10.668], [2.498, 8.345, 8.886]], "O": [[0.349, 3.13, 1.455], [7.193, 4.938, 8.321], [0.195, 1.54, 6.644], [3.609, 9.744, 9.998], [2.154, 3.837, 7.185], [8.52, 2.573, 8.856], [8.202, 2.141, 6.037], [10.26, 4.751, 6.398], [8.34, 7.642, 6.358], [9.443, 8.249, 0.8], [3.176, 1.276, 8.209], [9.893, 0.946, 0.724], [5.816, 1.809, 7.933], [10.411, 7.658, 4.426], [4.11, 2.989, 3.101], [6.027, 4.778, 2.619], [10.05, 10.636, 3.615], [1.114, 8.209, 10.467], [5.342, 8.661, 1.541], [5.026, 7.029, 4.198], [4.524, 4.388, 8.462], [7.624, 10.384, 1.995], [7.374, 6.844, 1.421], [1.813, 0.47, 0.682], [2.544, 1.69, 5.6], [5.844, 5.002, 0.062], [6.413, 10.716, 10.415], [8.906, 5.059, 2.855], [7.396, 10.629, 4.728], [0.924, 10.661, 8.779], [4.917, 0.411, 2.317], [7.791, 2.856, 0.686], [7.064, 2.254, 3.103], [1.468, 4.562, 4.324], [9.153, 4.899, 10.714], [2.764, 3.359, 10.432], [8.757, 10.335, 6.89], [9.846, 7.578, 8.354], [2.476, 8.283, 2.169], [7.254, 4.631, 5.248], [5.331, 7.143, 6.918], [8.886, 10.008, 9.462], [2.152, 0.012, 3.228], [1.108, 5.528, 10.37], [2.494, 7.374, 5.037], [6.241, 9.848, 7.468], [3.26, 9.48, 7.226], [6.949, 7.802, 9.407], [7.658, 8.051, 3.869], [0.475, 6.293, 2.137], [4.564, 9.807, 4.692], [1.816, 6.753, 7.701], [10.508, 2.699, 4.032], [5.356, 1.841, 5.379], [5.271, 2.264, 0.145], [3.569, 6.75, 9.979], [0.763, 9.5, 5.917], [4.496, 4.424, 5.396], [3.436, 5.635, 2.006], [0.326, 2.504, 9.267]], "Sn": [[6.566, 1.206, 1.285], [2.082, 6.763, 0.9], [6.804, 0.744, 6.441], [7.559, 4.836, 1.256], [9.692, 2.878, 10.643], [4.112, 8.261, 5.836], [5.873, 3.511, 4.201], [0.854, 3.246, 5.822], [0.064, 4.458, 2.88], [8.1, 8.735, 8.053], [2.014, 1.619, 9.813], [1.779, 0.213, 6.865]]}}, "structure_relaxed_by_dft": {"cubic_cell_side_angstrom": 10.727, "positions_angstrom": {"In": [[6.409, 3.298, 9.361], [9.036, 9.221, 5.049], [4.087, 2.966, 6.922], [7.345, 8.929, 0.418], [5.289, 6.693, 2.003], [10.094, 6.685, 10.049], [2.507, 4.991, 8.9], [9.68, 0.929, 8.204], [5.587, 6.226, 8.898], [6.695, 6.595, 5.347], [6.142, 9.508, 3.351], [8.718, 1.414, 4.065], [3.476, 9.915, 1.358], [3.262, 5.55, 4.204], [3.808, 1.07, 4.027], [5.013, 0.106, 8.942], [8.42, 4.036, 6.934], [1.314, 8.921, 3.934], [0.299, 6.934, 6.475], [9.17, 7.191, 2.634], [0.544, 1.15, 2.369], [4.208, 3.733, 1.134], [10.606, 9.876, 10.659], [2.58, 8.346, 8.931]], "O": [[0.356, 3.143, 1.439], [7.205, 4.95, 8.286], [0.195, 1.52, 6.623], [3.617, 9.805, 10.014], [2.167, 3.846, 7.177], [8.523, 2.584, 8.832], [8.195, 2.147, 6.013], [10.295, 4.762, 6.352], [8.138, 7.694, 6.335], [9.445, 8.225, 0.785], [3.189, 1.291, 8.192], [9.862, 0.963, 0.719], [5.831, 1.842, 7.923], [10.357, 7.634, 4.437], [4.112, 2.984, 3.099], [6.026, 4.782, 2.625], [10.073, 10.531, 3.622], [1.121, 8.205, 10.436], [5.304, 8.651, 1.532], [4.946, 7.032, 4.17], [4.53, 4.393, 8.465], [7.614, 10.351, 2.027], [7.355, 6.842, 1.389], [1.793, 0.478, 0.693], [2.535, 1.69, 5.593], [5.834, 4.99, 0.069], [6.462, 10.704, 10.403], [8.884, 5.036, 2.847], [7.346, 10.595, 4.723], [0.93, 10.657, 8.772], [4.92, 0.417, 2.329], [7.784, 2.86, 0.68], [7.081, 2.252, 3.093], [1.489, 4.488, 4.294], [9.14, 4.912, 10.685], [2.759, 3.347, 10.424], [8.743, 10.334, 6.865], [9.854, 7.533, 8.209], [2.417, 8.291, 2.179], [7.252, 4.626, 5.236], [5.24, 7.117, 6.921], [8.898, 9.968, 9.437], [2.142, 0.042, 3.229], [1.086, 5.525, 10.343], [2.376, 7.318, 5.034], [6.231, 9.861, 7.499], [3.26, 9.473, 7.235], [6.956, 7.776, 9.399], [7.597, 7.988, 3.823], [0.474, 6.27, 2.174], [4.504, 9.772, 4.701], [1.951, 6.754, 7.727], [10.48, 2.648, 4.007], [5.355, 1.836, 5.376], [5.268, 2.238, 0.131], [3.594, 6.759, 10.062], [0.796, 9.433, 5.949], [4.509, 4.432, 5.387], [3.404, 5.61, 2.002], [0.342, 2.521, 9.242]], "Sn": [[6.576, 1.199, 1.295], [2.045, 6.75, 0.918], [6.803, 0.751, 6.446], [7.551, 4.834, 1.254], [9.687, 2.899, 10.612], [4.01, 8.217, 5.83], [5.882, 3.497, 4.195], [0.874, 3.223, 5.817], [0.05, 4.433, 2.891], [8.076, 8.728, 8.031], [2.016, 1.611, 9.794], [1.786, 0.202, 6.862]]}}, "run_times": ["melt and quench on the learned potential PET-MAD-S 1.6 (with VASP's single points, to correct its pressure), 6 runs (96 to 101 atoms): 2,353 to 6,083 s each on 16 vCPUs (AMD EPYC, Intel Xeon).", "r²SCAN+rVV10 relaxation in VASP, 6 runs (96 to 101 atoms): 545 to 4,155 s each on 16 vCPUs (AMD EPYC).", "r²SCAN response to a field in VASP, 4 runs (96 to 101 atoms): 1,360 to 4,954 s each on 16 vCPUs (AMD EPYC, Intel Xeon).", "r²SCAN+rVV10 force constants in VASP, 4 runs (96 to 101 atoms): 788 to 1,242 s each on 16 vCPUs (AMD EPYC, Intel Xeon).", "r²SCAN+rVV10 elastic constants in VASP, 6 runs (96 to 101 atoms): 815 to 2,564 s each on 16 vCPUs (AMD EPYC, Intel Xeon).", "HSE06 levels in VASP, 4 runs (96 to 101 atoms): 264 to 328 s each on 16 vCPUs (AMD EPYC).", "r²SCAN optical spectrum in VASP, 4 runs (96 to 101 atoms): 1,048 to 2,046 s each on 16 vCPUs (AMD EPYC)."]}